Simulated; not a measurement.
{"formula": "C7H6N2S", "space_group": "P2_1/m", "property": "phonon spectrum", "method": {"name": "harmonic phonons by finite displacements in r²SCAN+rVV10", "program": "The DFT code for the forces and phonopy 4.13 for the dynamical matrices, with our own scripts for the force constants, their interpolation and the sums", "known_error": "In our tests of r²SCAN on insulators without moments, the highest optical frequency at Γ, without any longitudinal shift, was typically 1.3% from the measured one (91 crystals) and the entropy at 298 K 1.2% (62), with nine in ten within about 6 and 4%, but one soft polar mode was 30% too low. Those tests had phonopy's usual interpolation, and not this one, which hasn't been tested against measurement. It's least sure for the softest sound waves, which it can make too stiff or too soft, and so for the displacements, above all in layers, chains or molecules."}, "notes": ["The force constants are from frozen waves at 8 distinct wavevectors, on a superlattice that is at least 9 Å across. One further wave was calculated apart, and the interpolation doesn't use it.", "The LO–TO splitting is from Born charges and ε∞ found by perturbation theory with r²SCAN.", "The optical frequencies at Γ are without the shift of the longitudinal modes.", "The sums over the modes are given whether or not the crystal survives to each temperature, and leave out anharmonicity and thermal expansion.", "The low modes, which move whole molecules or free atoms against one another, weren't tested against measurement.", "An instability between the calculated wavevectors could be missed, as could a weak one to a uniform strain.", "The Debye temperature is that of a Debye spectrum with the same mean frequency, and can lie far from the usual one, which rests on the sound waves.", "Wavevectors q are in the reciprocal axes of the conventional cell.", "The remaining notes are on the crystal's structure and ground state.", "In a crystal of molecules, the gap in r²SCAN+rVV10 was typically 35 to 45% narrower than by G₀W₀ in our tests."], "caution": "Some of these results are doubtful; see the notes after them.", "values": {"has_imaginary_modes": null, "highest_frequency_cm-1": 3337, "optical_frequencies_at_gamma_cm-1": [54, 61, 76, 87, 91, 107, 113, 130, 144, 154, 154, 238, 258, 272, 281, 331, 333, 428, 428, 439, 441, 482, 489, 587, 590, 613, 616, 623, 627, 662, 663, 663, 700, 726, 752, 755, 759, 759, 761, 836, 839, 853, 855, 909, 911, 929, 934, 982, 985, 987, 995, 1037, 1042, 1124, 1139, 1174, 1191, 1200, 1224, 1238, 1239, 1282, 1296, 1300, 1305, 1357, 1370, 1405, 1406, 1409, 1422, 1474, 1479, 1518, 1528, 1528, 1537, 1651, 1652, 1652, 1655, 3174, 3176, 3179, 3181, 3185, 3186, 3194, 3194, 3262, 3263, 3290, 3329], "highest_longitudinal_frequency_at_gamma_cm-1": 3337, "frequencies_at_zone_boundary_cm-1": {"q = (1/2, 0, 1/2)": [24, 55, 55, 57, 70, 96, 105, 105, 118, 121, 123, 129, 131, 152, 232, 264, 267, 270, 328, 332, 425, 428, 441, 442, 478, 492, 586, 589, 616, 618, 621, 626, 648, 655, 659, 718, 722, 747, 759, 761, 770, 787, 838, 838, 852, 860, 909, 911, 926, 934, 982, 984, 986, 995, 1036, 1042, 1124, 1138, 1173, 1189, 1202, 1229, 1235, 1243, 1288, 1289, 1305, 1308, 1359, 1366, 1405, 1414, 1417, 1418, 1477, 1478, 1521, 1522, 1527, 1544, 1651, 1652, 1653, 1654, 3173, 3178, 3178, 3181, 3184, 3186, 3194, 3194, 3262, 3263, 3290, 3321], "q = (0, 1/2, 0)": [29, 29, 41, 41, 83, 83, 97, 97, 111, 111, 120, 120, 155, 155, 254, 254, 275, 275, 332, 332, 428, 428, 439, 439, 487, 487, 588, 588, 614, 614, 628, 628, 662, 662, 684, 684, 740, 740, 752, 752, 759, 759, 836, 836, 856, 856, 911, 911, 930, 930, 985, 985, 990, 990, 1039, 1039, 1131, 1131, 1183, 1183, 1210, 1210, 1240, 1240, 1290, 1290, 1303, 1303, 1364, 1364, 1405, 1405, 1417, 1417, 1477, 1477, 1523, 1523, 1532, 1532, 1651, 1651, 1654, 1654, 3175, 3175, 3180, 3180, 3185, 3185, 3194, 3194, 3277, 3277, 3321, 3321], "q = (0, 0, 1/2)": [33, 34, 37, 54, 56, 65, 85, 92, 114, 119, 120, 142, 158, 159, 232, 266, 274, 276, 330, 330, 425, 428, 440, 441, 479, 493, 587, 589, 615, 616, 623, 626, 663, 663, 665, 699, 735, 753, 757, 759, 759, 760, 837, 837, 852, 856, 908, 911, 930, 934, 982, 985, 987, 996, 1036, 1042, 1124, 1139, 1171, 1191, 1208, 1224, 1236, 1240, 1286, 1291, 1302, 1304, 1358, 1369, 1407, 1412, 1415, 1416, 1473, 1486, 1520, 1524, 1527, 1540, 1652, 1652, 1653, 1654, 3174, 3176, 3179, 3180, 3185, 3186, 3193, 3194, 3262, 3263, 3290, 3327], "q = (1/2, 1/2, 1/2)": [34, 34, 61, 61, 86, 86, 107, 107, 116, 116, 128, 128, 147, 147, 252, 252, 267, 267, 330, 330, 427, 427, 439, 439, 486, 486, 587, 587, 615, 615, 628, 628, 654, 654, 677, 677, 750, 750, 759, 759, 765, 765, 838, 838, 861, 861, 911, 911, 929, 929, 984, 984, 988, 988, 1039, 1039, 1131, 1131, 1181, 1181, 1212, 1212, 1241, 1241, 1290, 1290, 1307, 1307, 1364, 1364, 1410, 1410, 1415, 1415, 1477, 1477, 1524, 1524, 1533, 1533, 1650, 1650, 1655, 1655, 3174, 3174, 3180, 3180, 3186, 3186, 3194, 3194, 3275, 3275, 3298, 3298], "q = (1/2, 1/2, 0)": [39, 39, 60, 60, 92, 92, 104, 104, 120, 120, 128, 128, 145, 145, 253, 253, 267, 267, 328, 328, 425, 425, 439, 439, 486, 486, 588, 588, 616, 616, 628, 628, 655, 655, 677, 677, 749, 749, 757, 757, 766, 766, 837, 837, 859, 859, 911, 911, 929, 929, 984, 984, 989, 989, 1039, 1039, 1131, 1131, 1181, 1181, 1212, 1212, 1241, 1241, 1290, 1290, 1306, 1306, 1364, 1364, 1407, 1407, 1422, 1422, 1478, 1478, 1523, 1523, 1530, 1530, 1651, 1651, 1656, 1656, 3174, 3174, 3180, 3180, 3186, 3186, 3194, 3194, 3275, 3275, 3297, 3297], "q = (1/2, 0, 0)": [44, 54, 63, 69, 76, 82, 84, 108, 111, 126, 127, 134, 144, 152, 236, 262, 263, 272, 327, 329, 424, 425, 441, 441, 481, 491, 586, 589, 616, 620, 622, 625, 647, 656, 662, 719, 722, 748, 759, 760, 761, 787, 837, 838, 852, 860, 910, 910, 926, 935, 983, 984, 986, 994, 1037, 1042, 1124, 1138, 1171, 1190, 1201, 1229, 1237, 1240, 1283, 1294, 1306, 1307, 1359, 1366, 1412, 1412, 1418, 1421, 1477, 1478, 1518, 1522, 1530, 1540, 1652, 1652, 1653, 1655, 3173, 3178, 3178, 3181, 3185, 3186, 3194, 3194, 3262, 3263, 3290, 3320], "q = (0, 1/2, 1/2)": [50, 50, 59, 59, 66, 66, 89, 89, 107, 107, 131, 131, 158, 158, 252, 252, 276, 276, 330, 330, 426, 426, 439, 439, 487, 487, 588, 588, 615, 615, 628, 628, 662, 662, 686, 686, 740, 740, 752, 752, 759, 759, 837, 837, 858, 858, 910, 910, 930, 930, 985, 985, 989, 989, 1038, 1038, 1132, 1132, 1181, 1181, 1212, 1212, 1239, 1239, 1290, 1290, 1302, 1302, 1364, 1364, 1411, 1411, 1416, 1416, 1478, 1478, 1523, 1523, 1529, 1529, 1652, 1652, 1654, 1654, 3175, 3175, 3180, 3180, 3185, 3185, 3194, 3194, 3277, 3277, 3309, 3309]}, "dispersion_cm-1": {"(ζ, 0, 0)": {"ζ = 0": [0, 0, 0, 54, 61, 76, 87, 92, 107, 113, 130, 144, 154, 155, 238, 258, 272, "…", 3194, 3262, 3263, 3290, 3336], "ζ = 1/4*": [36, 39, 55, 61, 65, 81, 82, 104, 117, 119, 138, 142, 145, 148, 232, "…", 3194, 3262, 3263, 3290, 3328], "ζ = 1/2": [43, 54, 63, 69, 76, 82, 84, 108, 111, 126, 127, 134, 143, 152, 236, "…", 3194, 3262, 3263, 3291, 3320]}, "(0, ζ, 0)": {"ζ = 0": [0, 0, 0, 54, 64, 78, 87, 91, 107, 113, 130, 144, 154, 155, 238, 262, 275, "…", 3194, 3263, 3290, 3312, 3329], "ζ = 1/4*": [13, 23, 45, 50, 57, 83, 93, 99, 103, 113, 126, 136, 154, 155, 243, "…", 3194, 3267, 3286, 3314, 3327], "ζ = 1/2": [29, 29, 41, 41, 83, 83, 97, 97, 111, 111, 120, 120, 155, 155, 254, 254, 275, 275, 332, 332, 428, 428, 439, 439, 487, 487, 588, 588, 614, 614, "…", 3180, 3180, 3185, 3185, 3194, 3194, 3277, 3277, 3321, 3321]}, "(0, 0, ζ)": {"ζ = 0": [0, 0, 0, 54, 61, 76, 87, 92, 107, 113, 130, 144, 154, 155, 238, 258, 272, "…", 3194, 3262, 3263, 3290, 3330], "ζ = 1/4*": [16, 23, 33, 55, 61, 74, 78, 93, 114, 114, 125, 143, 156, 157, 235, "…", 3194, 3262, 3263, 3290, 3329], "ζ = 1/2": [33, 34, 37, 54, 56, 65, 85, 92, 114, 119, 120, 142, 158, 159, 232, "…", 3194, 3262, 3263, 3290, 3327]}}, "density_of_states": {"bin_width_cm-1": 200, "percent_of_modes": [15, 6, 8, 15, 12, 6, 10, 10, 4, 0, 0, 0, 0, 0, 0, 8, 4]}, "mean_frequency_cm-1": 1116, "mean_frequency_by_element_cm-1": {"C": 869, "H": 1662, "N": 775, "S": 246}, "debye_temperature_of_the_mean_frequency_K": 2140, "widest_gap_cm-1": 1517, "branch_groups": [{"branches": 14, "range_cm-1": [0, 159], "kinetic_energy_percent": {"C": 52, "S": 24, "N": 17}}, {"branches": 4, "range_cm-1": [232, 281], "kinetic_energy_percent": {"N": 35, "C": 32, "S": 22, "H": 10}}, {"branches": 2, "range_cm-1": [327, 333], "kinetic_energy_percent": {"C": 69, "N": 19}}, {"branches": 2, "range_cm-1": [422, 430], "kinetic_energy_percent": {"S": 55, "C": 41}}, {"branches": 2, "range_cm-1": [439, 442], "kinetic_energy_percent": {"C": 73, "H": 26}}, {"branches": 2, "range_cm-1": [478, 493], "kinetic_energy_percent": {"C": 55, "N": 26, "H": 16}}, {"branches": 2, "range_cm-1": [586, 590], "kinetic_energy_percent": {"C": 74, "H": 17}}, {"branches": 4, "range_cm-1": [613, 628], "kinetic_energy_percent": {"C": 65, "N": 17, "H": 11}}, {"branches": 10, "range_cm-1": [647, 787], "kinetic_energy_percent": {"H": 54, "C": 36}}, {"branches": 2, "range_cm-1": [836, 839], "kinetic_energy_percent": {"C": 56, "N": 25, "H": 16}}, {"branches": 2, "range_cm-1": [851, 861], "kinetic_energy_percent": {"H": 71, "C": 29}}, {"branches": 2, "range_cm-1": [908, 911], "kinetic_energy_percent": {"C": 60, "N": 28, "H": 11}}, {"branches": 2, "range_cm-1": [926, 935], "kinetic_energy_percent": {"H": 72, "C": 28}}, {"branches": 4, "range_cm-1": [982, 996], "kinetic_energy_percent": {"H": 44, "N": 36, "C": 19}}, {"branches": 2, "range_cm-1": [1036, 1043], "kinetic_energy_percent": {"C": 53, "H": 43}}, {"branches": 2, "range_cm-1": [1124, 1139], "kinetic_energy_percent": {"H": 62, "C": 35}}, {"branches": 2, "range_cm-1": [1171, 1191], "kinetic_energy_percent": {"H": 89, "C": 10}}, {"branches": 4, "range_cm-1": [1200, 1243], "kinetic_energy_percent": {"C": 50, "H": 36, "N": 13}}, {"branches": 4, "range_cm-1": [1282, 1308], "kinetic_energy_percent": {"C": 47, "H": 45}}, {"branches": 2, "range_cm-1": [1357, 1370], "kinetic_energy_percent": {"C": 63, "N": 25, "H": 12}}, {"branches": 4, "range_cm-1": [1404, 1424], "kinetic_energy_percent": {"C": 53, "H": 38}}, {"branches": 2, "range_cm-1": [1473, 1488], "kinetic_energy_percent": {"C": 62, "H": 23, "N": 14}}, {"branches": 4, "range_cm-1": [1518, 1544], "kinetic_energy_percent": {"C": 52, "H": 37, "N": 11}}, {"branches": 4, "range_cm-1": [1650, 1656], "kinetic_energy_percent": {"C": 87}}, {"branches": 6, "range_cm-1": [3173, 3186], "kinetic_energy_percent": {"H": 92}}, {"branches": 2, "range_cm-1": [3193, 3194], "kinetic_energy_percent": {"H": 91}}, {"branches": 4, "range_cm-1": [3262, 3337], "kinetic_energy_percent": {"H": 92}}], "zero_point_energy_meV_per_atom": 207.5, "vibrational_free_energy_meV_per_atom": {"50 K": 207, "100 K": 206, "200 K": 201, "298 K": 192, "600 K": 148, "1000 K": 53}, "vibrational_entropy_J_per_K_mol_atoms": {"50 K": 1.4, "100 K": 3.3, "200 K": 6.7, "298 K": 9.7, "600 K": 18.3, "1000 K": 27.3}, "isochoric_heat_capacity_J_per_K_mol_atoms": {"50 K": 2.1, "100 K": 3.7, "200 K": 6.3, "298 K": 9.1, "600 K": 15.5, "1000 K": 19.6}, "isochoric_specific_heat_at_298_K_J_per_g_K": 0.969, "mean_on_site_force_constant_N_per_m": {"C": 787, "H": 233, "N": 821, "S": 204}, "rms_displacement_along_one_axis_at_298_K_Å": null, "rms_displacement_along_one_axis_at_0_K_Å": null, "rms_displacement_by_axis_at_298_K_Å": null}, "structure": {"cell": {"a": 4.79, "b": 8.565, "c": 8.032, "beta": 92.68}, "sites": [["C", "2e", 0.1696, 0.25, 0.4717], ["C", "4f", 0.2123, 0.6685, 0.9328], ["C", "4f", 0.3713, 0.5829, 0.8243], ["C", "4f", 0.4661, 0.1681, 0.2811], ["H", "4f", 0.0871, 0.6086, 1.0216], ["H", "4f", 0.22, 0.0103, 0.4188], ["H", "4f", 0.3696, 0.0435, 0.8232], ["N", "4f", 0.2845, 0.1228, 0.4008], ["S", "2e", 0.9333, 0.25, 0.6209]], "relaxed_in": "r²SCAN+rVV10", "starting_structure": "a measured one from the Crystallography Open Database"}, "ground_state": {"method": "r²SCAN+rVV10", "program": "dft", "energy_above_hull_meV_per_atom": 147, "magnetic_order": "none"}, "notes_on_the_results": {"notes": ["For the interpolation, each force constant, apart from the dipoles' part, which is summed by Ewald's method, is shared among its pair's periodic images, with weights that fall as the seventh power of their distance, and the shares are then adjusted to meet Born and Huang's conditions of rotational invariance and zero stress. That leaves the modes at the superlattice's own wavevectors as they were calculated.", "Calculated apart, the lowest mode is 12 cm⁻¹ at q = (1/6, 0, 1/6), where the interpolation gives 22.", "The mode of 24 cm⁻¹ at q = (1/2, 0, 1/2) is within the calculation's noise of zero, and so might be imaginary.", "The zone's boundary is listed only where a wave doubles the cell. The softest mode there has 58% of its kinetic energy on C, 20% on S and 17% on N.", "A mode at Γ or on the zone's boundary is too soft, beside the calculation's noise, to be sure of its frequency or that it's real, so the displacements are unsettled and may be far off, and the sums at 50 to 200 K are less sure than the rest.", "The dispersion's lines are in the reciprocal axes of the conventional cell, and run from Γ up to the wave that doubles the primitive cell. A point with * is interpolated, which is least sure for the lowest branches, and can make a real mode imaginary, or an imaginary one real. At ζ = 0 the longitudinal modes have their shift for that direction. On a superlattice under 10 Å across, a low mode with * can be off by half or more, as one was in our test of HfVGe. Only the lowest and the highest modes are listed, and … stands for the rest.", "The remaining notes are on the crystal's structure and ground state.", "Its volume ends 6% smaller than in the measured structure from which it began. The calculation leaves out thermal and zero-point expansion."]}, "run_times": {"this_property": ["r²SCAN+rVV10 single point, 252 runs: from 6 s (32 atoms, 64 k-points) to 1.7 min (192 atoms, 12 k-points) on 16 vCPUs, summing to 1.8 h.", "r²SCAN DFPT permittivity and Born charges with their ground state (32 atoms, 36 k-points, further k-points of its own for the field's response): 21 s on 16 vCPUs (Intel Xeon).", "phonopy, phonon spectrum and thermal properties from given force constants (32 atoms): 31 s on 4 vCPUs (Intel Xeon).", "phonopy, phonon spectrum and thermal properties from given force constants (32 atoms): 2.9 min on 1 vCPU (Intel Xeon).", "phonopy, phonon density of states from given force constants (32 atoms): 46 s on 1 vCPU (Intel Xeon).", "phonopy, phonon dispersion from given force constants (32 atoms): 3 s on 1 vCPU (Intel Xeon).", "Together these used 29 vCPU-hours."]}}